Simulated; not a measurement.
{"pair": "Tc–Cs", "atomic_numbers": [43, 55], "series": ["Short-range repulsion between Tc and another atom", "Short-range repulsion between Cs and another atom"], "about": "The energy of two neutral atoms as they're pushed together, over that of the separate atoms in the same method. It sets how an ion scatters and slows in plasma etching, sputtering and implantation. Each value is that of the lowest electronic state found with the nuclei at rest. A real collision can be too fast to stay in that state, and can eject electrons, and in a solid the neighbours change the last few eV.", "method": "All-electron calculations in PySCF, spin-unrestricted, with scalar relativity (spin-free X2C), Gaussian nuclei, density fitting and no spin–orbit coupling. The basis is Dyall's uncontracted all-electron triple-zeta one, to which we added even-tempered diffuse functions, and d and f functions in its gaps. It has no counterpoise correction. Of the functionals, r²SCAN is the main one, and only ωB97M-V has a term for dispersion.", "search": "At each distance r²SCAN searched the spins and the numbers of filled σ, π, δ and φ orbitals, in the like double-zeta basis, with real orbitals and the symmetry C2v. It moved one electron at a time, tried the neighbouring distances' configurations and orbitals, and tried opposite spins on the two atoms. The other methods ranked up to twelve of its configurations within 2 eV of its lowest, in that basis. Its own lowest few and each of theirs were then run in the triple-zeta basis, where each method gives its lowest. They all start from r²SCAN's orbitals, so they can miss a state that it puts higher or lacks, as where Hartree–Fock would part the two spins further, or slide into another of the same symmetry. No solution's stability was tested, so one may be a saddle point, and too high. For each free atom, up to eight within 2 eV were run in every method. A d-block atom was also run from every high-spin filling of its s and d orbitals, and of their hybrids. Under about 100 eV, Hartree–Fock then made a like search of its own for the pair, and gives the lower of its two results. MP2 and CCSD(T) weren't run on that search's states. Since r²SCAN doesn't keep Tc's d⁵s², every method, with MP2 and CCSD(T), was also run under about 15 eV from the free atoms' Hartree–Fock orbitals, with Tc in that state and any spins opposed, and gives its lowest result.", "correlated_methods": "CCSD(T) is unrestricted MP2 in the triple-zeta basis, plus the difference between CCSD(T) and MP2 in the double-zeta one, without its highest empty orbitals. For the pair it's the lowest over the configurations that are lowest in r²SCAN, ωB97M-V or MP2. A run with an amplitude over 0.6 has broken down, and isn't counted, for the pair or for an atom. CCSD(T) also needs the same Hartree–Fock determinant in both bases. So under 100 eV it isn't given where a jump in the difference between their MP2 correlation energies suggests otherwise, as at about 0.2% of points. MP2 and CCSD(T) correlate the outer 34 of the 98 electrons, and are given only at distances where a gap still lies between those and the rest. In MP2 tests of four heavy pairs that freeze shallow shells, that raised the repulsion by up to 4% at 20 to 110 eV, and by up to 16% at a few eV.", "formulas": "ZBL, Kr–C and Molière aren't calculations of this pair. They're the general screened Coulomb formulas that simulators of sputtering and implantation use, with the last two on Firsov's screening length, as in SDTrimSP's manual (Mutzke et al., report IPP 2019-02).", "numerical_checks": "A sample of 89 pairs was searched again, about twice as widely. Atoms with open d shells are the hardest to search, and there is one such atom in 39 of those pairs, and two in 14. Of the sample's 1845 distances, the second search was over 0.05 eV lower at 5 (at worst by 0.08 eV, for Mg–La at 2.2 Å, or 4% of its energy of 2.11 eV), and the first at 4 (at worst by 0.12 eV, for Br–Zr at 2 Å, or 7.1% of its energy of -1.67 eV). At 24 test geometries of 12 pairs, a much finer grid, exact integrals on the same density, and dropping fewer nearly dependent functions each moved r²SCAN's repulsion by at most 0.004 eV, and at most 0.7%.", "lab_check": "This sort of pair hasn't been checked against measurements, which we have only for pairs of noble gases. Pairs of noble gases missed our check against 26 curves of 14 pairs, which were fitted to the scattering of fast beams between 1954 and 1974, and mostly come from one review (Leonas, Sov. Phys. Usp. 15, 266 (1973)). At the middles of those curves, from 0.4 to 78 eV, r²SCAN's closest approach is off by a mean 5.4% (the mark was 5%, the signed mean is +3.7% and the worst 13%), CCSD(T)'s by 5.4% and the ZBL formula's by 9.7%. In its changes between pairs, of a mean 0.61 Å, r²SCAN is off by 21% (the mark was a third), with the right sign in 219 of the 222 over 0.1 Å.", "doubts": ["Some of these results are doubtful; see the notes after them."], "free_atoms_in_r²SCAN": {"Tc": {"spin": 5, "highest_filled_level_eV": -3.62}, "Cs": {"spin": 1, "highest_filled_level_eV": -2.32}}, "energies_eV": [{"distance_Å": 0.35, "r²SCAN": 8862.8, "LDA": 8837.2, "PBE0": 8857.5, "ωB97M-V": 8862.9, "Hartree–Fock": 8882.0, "MP2": 8874.4, "CCSD(T)": 8876.1, "ZBL": 9161.1, "Kr–C": 8495.0, "Molière": 9574.0}, {"distance_Å": 0.4, "r²SCAN": 6115.4, "LDA": 6094.3, "PBE0": 6111.9, "ωB97M-V": 6116.2, "Hartree–Fock": 6134.2, "MP2": 6126.1, "CCSD(T)": 6128.3, "ZBL": 6322.9, "Kr–C": 5825.8, "Molière": 6865.6}, {"distance_Å": 0.45, "r²SCAN": 4413.7, "LDA": 4395.9, "PBE0": 4411.3, "ωB97M-V": 4414.9, "Hartree–Fock": 4432.8, "MP2": 4423.7, "CCSD(T)": 4426.2, "ZBL": 4487.1, "Kr–C": 4102.0, "Molière": 5029.5}, {"distance_Å": 0.5, "r²SCAN": 3279.7, "LDA": 3264.2, "PBE0": 3278.3, "ωB97M-V": 3281.4, "Hartree–Fock": 3299.5, "MP2": 3288.4, "CCSD(T)": 3291.2, "ZBL": 3256.9, "Kr–C": 2952.1, "Molière": 3742.7}, {"distance_Å": 0.6, "r²SCAN": 1872.4, "LDA": 1859.3, "PBE0": 1871.2, "ωB97M-V": 1873.9, "Hartree–Fock": 1891.8, "MP2": 1878.9, "CCSD(T)": 1881.3, "ZBL": 1808.3, "Kr–C": 1611.0, "Molière": 2142.5}, {"distance_Å": 0.7, "r²SCAN": 1084.5, "LDA": 1074.3, "PBE0": 1084.0, "ωB97M-V": 1086.3, "Hartree–Fock": 1100.5, "MP2": 1088.6, "CCSD(T)": 1091.0, "ZBL": 1058.3, "Kr–C": 927.0, "Molière": 1265.0}, {"distance_Å": 0.8, "r²SCAN": 657.6, "LDA": 649.4, "PBE0": 657.7, "ωB97M-V": 659.2, "Hartree–Fock": 673.9, "MP2": 659.1, "CCSD(T)": 663.0, "ZBL": 644.1, "Kr–C": 554.4, "Molière": 763.1}, {"distance_Å": 0.9, "r²SCAN": 418.6, "LDA": 412.0, "PBE0": 418.7, "ωB97M-V": 419.8, "Hartree–Fock": 432.1, "MP2": 420.2, "CCSD(T)": 423.1, "ZBL": 404.3, "Kr–C": 341.0, "Molière": 467.7}, {"distance_Å": 1.0, "r²SCAN": 272.9, "LDA": 267.3, "PBE0": 273.1, "ωB97M-V": 273.9, "Hartree–Fock": 284.8, "MP2": 274.3, "CCSD(T)": 276.7, "ZBL": 260.5, "Kr–C": 214.1, "Molière": 290.3}, {"distance_Å": 1.1, "r²SCAN": 178.2, "LDA": 173.4, "PBE0": 178.3, "ωB97M-V": 179.0, "Hartree–Fock": 188.9, "MP2": 178.9, "CCSD(T)": 181.2, "ZBL": 171.6, "Kr–C": 136.6, "Molière": 182.0}, {"distance_Å": 1.2, "r²SCAN": 117.9, "LDA": 113.8, "PBE0": 118.0, "ωB97M-V": 118.5, "Hartree–Fock": 127.3, "MP2": 118.2, "CCSD(T)": 120.2, "ZBL": 115.4, "Kr–C": 88.13, "Molière": 115.1}, {"distance_Å": 1.3, "r²SCAN": 77.73, "LDA": 74.22, "PBE0": 77.77, "ωB97M-V": 78.54, "Hartree–Fock": 86.12, "MP2": 77.85, "CCSD(T)": 79.66, "ZBL": 78.98, "Kr–C": 57.41, "Molière": 73.27}, {"distance_Å": 1.4, "r²SCAN": 51.1, "LDA": 48.05, "PBE0": 51.11, "ωB97M-V": 51.72, "Hartree–Fock": 58.32, "MP2": 50.98, "CCSD(T)": 52.59, "ZBL": 54.98, "Kr–C": 37.68, "Molière": 46.93}, {"distance_Å": 1.5, "r²SCAN": 33.47, "LDA": 30.91, "PBE0": 33.45, "ωB97M-V": 33.88, "Hartree–Fock": 39.89, "MP2": 33.37, "CCSD(T)": 34.71, "ZBL": 38.86, "Kr–C": 24.88, "Molière": 30.21}, {"distance_Å": 1.6, "r²SCAN": 21.74, "LDA": 19.36, "PBE0": 21.64, "ωB97M-V": 21.87, "Hartree–Fock": 27.54, "MP2": 21.42, "CCSD(T)": 22.7, "ZBL": 27.85, "Kr–C": 16.52, "Molière": 19.53}, {"distance_Å": 1.8, "r²SCAN": 8.594, "LDA": 6.449, "PBE0": 8.406, "ωB97M-V": 8.538, "Hartree–Fock": 13.73, "MP2": 8.079, "CCSD(T)": 9.215, "ZBL": 14.82, "Kr–C": 7.366, "Molière": 8.259}, {"distance_Å": 2.0, "r²SCAN": 3.034, "LDA": 1.129, "PBE0": 2.872, "ωB97M-V": 2.905, "Hartree–Fock": 7.531, "MP2": 2.924, "CCSD(T)": 3.636, "ZBL": 8.202, "Kr–C": 3.328, "Molière": 3.536}, {"distance_Å": 2.2, "r²SCAN": 1.056, "LDA": -0.705, "PBE0": 0.872, "ωB97M-V": 0.818, "Hartree–Fock": 4.526, "MP2": 1.226, "CCSD(T)": 1.512, "ZBL": 4.677, "Kr–C": 1.52, "Molière": 1.529}, {"distance_Å": 2.4, "r²SCAN": -0.002, "LDA": -1.018, "PBE0": 0.088, "ωB97M-V": 0.247, "Hartree–Fock": 2.945, "MP2": 0.321, "ZBL": 2.729, "Kr–C": 0.7, "Molière": 0.667}, {"distance_Å": 2.6, "r²SCAN": -0.312, "LDA": -1.24, "PBE0": -0.273, "ωB97M-V": -0.23, "Hartree–Fock": 2.039, "MP2": 0.145, "CCSD(T)": 0.112, "ZBL": 1.619, "Kr–C": 0.324, "Molière": 0.293}], "closest_approach": {"about": "The turning point of a head-on collision with that energy in the centre-of-mass frame, by interpolating each method's energies.", "values": [{"energy_eV": 1, "distance_Å": {"r²SCAN": 2.208, "LDA": 2.009, "PBE0": 2.179, "ωB97M-V": 2.167, "MP2": 2.234, "ZBL": 2.789, "Kr–C": 2.308, "Molière": 2.302}, "formulas'_errors_in_%_of_r²SCAN's_distance": {"ZBL": 26.3, "Kr–C": 4.5, "Molière": 4.3}, "of_the_methods_but_Hartree–Fock": {"spread_in_%_of_r²SCAN's_distance": 10.2, "against_ZBL": "all stop the atoms closer together"}}, {"energy_eV": 3, "distance_Å": {"r²SCAN": 2.002, "LDA": 1.905, "PBE0": 1.992, "ωB97M-V": 1.994, "Hartree–Fock": 2.391, "MP2": 1.995, "CCSD(T)": 2.042, "ZBL": 2.364, "Kr–C": 2.026, "Molière": 2.039}, "formulas'_errors_in_%_of_r²SCAN's_distance": {"ZBL": 18.1, "Kr–C": 1.2, "Molière": 1.8}, "of_the_methods_but_Hartree–Fock": {"spread_in_%_of_r²SCAN's_distance": 6.9, "against_ZBL": "all stop the atoms closer together"}}, {"energy_eV": 10, "distance_Å": {"r²SCAN": 1.768, "LDA": 1.726, "PBE0": 1.765, "ωB97M-V": 1.768, "Hartree–Fock": 1.902, "MP2": 1.757, "CCSD(T)": 1.782, "ZBL": 1.932, "Kr–C": 1.724, "Molière": 1.755}, "formulas'_errors_in_%_of_r²SCAN's_distance": {"ZBL": 9.2, "Kr–C": -2.5, "Molière": -0.7}, "of_the_methods_but_Hartree–Fock": {"spread_in_%_of_r²SCAN's_distance": 3.2, "against_ZBL": "all stop the atoms closer together"}}, {"energy_eV": 30, "distance_Å": {"r²SCAN": 1.526, "LDA": 1.507, "PBE0": 1.525, "ωB97M-V": 1.528, "Hartree–Fock": 1.577, "MP2": 1.525, "CCSD(T)": 1.535, "ZBL": 1.577, "Kr–C": 1.455, "Molière": 1.502}, "formulas'_errors_in_%_of_r²SCAN's_distance": {"ZBL": 3.4, "Kr–C": -4.7, "Molière": -1.6}, "of_the_methods_but_Hartree–Fock": {"spread_in_%_of_r²SCAN's_distance": 1.9, "against_ZBL": "all stop the atoms closer together"}}, {"energy_eV": 100, "distance_Å": {"r²SCAN": 1.24, "LDA": 1.23, "PBE0": 1.24, "ωB97M-V": 1.241, "Hartree–Fock": 1.262, "MP2": 1.24, "CCSD(T)": 1.245, "ZBL": 1.237, "Kr–C": 1.171, "Molière": 1.231}, "formulas'_errors_in_%_of_r²SCAN's_distance": {"ZBL": -0.2, "Kr–C": -5.5, "Molière": -0.7}, "of_the_methods_but_Hartree–Fock": {"spread_in_%_of_r²SCAN's_distance": 1.2, "against_ZBL": "they disagree on the sign"}}, {"energy_eV": 300, "distance_Å": {"r²SCAN": 0.978, "LDA": 0.973, "PBE0": 0.978, "ωB97M-V": 0.979, "Hartree–Fock": 0.987, "MP2": 0.979, "CCSD(T)": 0.981, "ZBL": 0.967, "Kr–C": 0.927, "Molière": 0.993}, "formulas'_errors_in_%_of_r²SCAN's_distance": {"ZBL": -1.1, "Kr–C": -5.2, "Molière": 1.6}, "of_the_methods_but_Hartree–Fock": {"spread_in_%_of_r²SCAN's_distance": 0.8, "against_ZBL": "all stop the atoms farther apart"}}, {"energy_eV": 1000, "distance_Å": {"r²SCAN": 0.716, "LDA": 0.714, "PBE0": 0.716, "ωB97M-V": 0.716, "Hartree–Fock": 0.719, "MP2": 0.716, "CCSD(T)": 0.717, "ZBL": 0.711, "Kr–C": 0.686, "Molière": 0.746}, "formulas'_errors_in_%_of_r²SCAN's_distance": {"ZBL": -0.6, "Kr–C": -4.2, "Molière": 4.2}, "of_the_methods_but_Hartree–Fock": {"spread_in_%_of_r²SCAN's_distance": 0.4, "against_ZBL": "all stop the atoms farther apart"}}, {"energy_eV": 3000, "distance_Å": {"r²SCAN": 0.515, "LDA": 0.515, "PBE0": 0.515, "ωB97M-V": 0.515, "Hartree–Fock": 0.517, "MP2": 0.516, "CCSD(T)": 0.516, "ZBL": 0.513, "Kr–C": 0.4975, "Molière": 0.539}, "formulas'_errors_in_%_of_r²SCAN's_distance": {"ZBL": -0.4, "Kr–C": -3.5, "Molière": 4.6}, "of_the_methods_but_Hartree–Fock": {"spread_in_%_of_r²SCAN's_distance": 0.3, "against_ZBL": "all stop the atoms farther apart"}}]}, "momentum_transfer_cross_section": {"about": "The classical scattering integral of 1 − cos θ over the impact area, at that energy in the centre-of-mass frame, by our own quadrature. A calculated curve counts only where it's positive, so the pair's attraction is left out. The nuclear stopping is the energy that the moving atom loses to one at rest, integrated over the impact area, and so is that area times half its loss in a head-on collision. It's for the elements' mean masses, and leaves out electronic stopping.", "values": [{"energy_eV": 100, "area_Å²": {"r²SCAN": 5.51, "LDA": 5.44, "PBE0": 5.52, "ωB97M-V": 5.54, "MP2": 5.51, "CCSD(T)": 5.55, "ZBL": 5.55, "Kr–C": 4.91, "Molière": 5.36}, "formulas'_errors_in_%_of_r²SCAN's_area": {"ZBL": 0.7, "Kr–C": -10.9, "Molière": -2.8}, "nuclear_stopping": {"Tc on Cs": {"energy_in_the_laboratory_eV": 174, "eV_Å²": {"r²SCAN": 468.0, "ZBL": 471.0}}, "Cs on Tc": {"energy_in_the_laboratory_eV": 236, "eV_Å²": {"r²SCAN": 635.0, "ZBL": 640.0}}}}, {"energy_eV": 300, "area_Å²": {"r²SCAN": 3.55, "LDA": 3.52, "PBE0": 3.55, "ωB97M-V": 3.56, "MP2": 3.56, "CCSD(T)": 3.57, "ZBL": 3.46, "Kr–C": 3.17, "Molière": 3.58}, "formulas'_errors_in_%_of_r²SCAN's_area": {"ZBL": -2.5, "Kr–C": -10.9, "Molière": 0.8}, "nuclear_stopping": {"Tc on Cs": {"energy_in_the_laboratory_eV": 521, "eV_Å²": {"r²SCAN": 904.0, "ZBL": 881.0}}, "Cs on Tc": {"energy_in_the_laboratory_eV": 707, "eV_Å²": {"r²SCAN": 1230.0, "ZBL": 1200.0}}}}, {"energy_eV": 1000, "area_Å²": {"r²SCAN": 1.97, "LDA": 1.96, "PBE0": 1.97, "ωB97M-V": 1.97, "MP2": 1.97, "CCSD(T)": 1.98, "ZBL": 1.93, "Kr–C": 1.8, "Molière": 2.11}, "formulas'_errors_in_%_of_r²SCAN's_area": {"ZBL": -1.8, "Kr–C": -8.8, "Molière": 7.1}, "nuclear_stopping": {"Tc on Cs": {"energy_in_the_laboratory_eV": 1737, "eV_Å²": {"r²SCAN": 1670.0, "ZBL": 1640.0}}, "Cs on Tc": {"energy_in_the_laboratory_eV": 2357, "eV_Å²": {"r²SCAN": 2270.0, "ZBL": 2230.0}}}}, {"energy_eV": 3000, "area_Å²": {"r²SCAN": 1.07, "LDA": 1.06, "PBE0": 1.07, "ωB97M-V": 1.07, "MP2": 1.07, "CCSD(T)": 1.07, "ZBL": 1.05, "Kr–C": 0.981, "Molière": 1.16}, "formulas'_errors_in_%_of_r²SCAN's_area": {"ZBL": -1.8, "Kr–C": -8.0, "Molière": 9.0}, "nuclear_stopping": {"Tc on Cs": {"energy_in_the_laboratory_eV": 5210, "eV_Å²": {"r²SCAN": 2710.0, "ZBL": 2670.0}}, "Cs on Tc": {"energy_in_the_laboratory_eV": 7072, "eV_Å²": {"r²SCAN": 3690.0, "ZBL": 3620.0}}}}]}, "electronic_states": {"about": "In r²SCAN. The screening is the energy as a share of the bare nuclei's repulsion. The spin is the excess of electrons with one spin over those with the other, or 2S. Where S² is well over S(S + 1), the determinant mixes several spin states, and its spin needn't be the true ground state's. Other methods' spins are given where their lowest configuration's differs. A dipole is positive if the second atom's end is. The next configuration's energy is over the lowest's, and is given only where one that was run lies within 1 eV. It has to differ in its numbers of σ, π, δ or φ electrons, or of doubly filled orbitals.", "values": [{"distance_Å": 0.35, "screening": 0.0911, "electrons": "36 σ, 40 π, 18 δ, 4 φ", "spin": 2, "S²": 2.01, "highest_filled_level_eV": -4.68, "dipole_D": -4.5, "starts_tried": 17}, {"distance_Å": 0.4, "screening": 0.0718, "electrons": "36 σ, 39 π, 19 δ, 4 φ", "spin": 2, "S²": 2.01, "highest_filled_level_eV": -3.72, "dipole_D": -4.33, "next_configuration_eV": 0.25, "starts_tried": 22}, {"distance_Å": 0.45, "screening": 0.0583, "electrons": "36 σ, 38 π, 20 δ, 4 φ", "spin": 2, "S²": 2.01, "highest_filled_level_eV": -4.63, "dipole_D": -3.98, "starts_tried": 23}, {"distance_Å": 0.5, "screening": 0.0482, "electrons": "36 σ, 40 π, 20 δ, 2 φ", "spin": 0, "S²": 1.0, "highest_filled_level_eV": -5.62, "dipole_D": -3.54, "spin_in_other_methods": {"LDA": 2, "PBE0": 2, "ωB97M-V": 2, "Hartree–Fock": 2, "MP2": 2, "CCSD(T)": 2}, "next_configuration_eV": 0.23, "starts_tried": 21}, {"distance_Å": 0.6, "screening": 0.033, "electrons": "37 σ, 40 π, 20 δ, 1 φ", "spin": 2, "S²": 2.0, "highest_filled_level_eV": -3.46, "dipole_D": 1.19, "spin_in_other_methods": {"Hartree–Fock": 4, "MP2": 0, "CCSD(T)": 0}, "next_configuration_eV": 0.37, "starts_tried": 26}, {"distance_Å": 0.7, "screening": 0.0223, "electrons": "38 σ, 42 π, 18 δ", "spin": 4, "S²": 6.06, "highest_filled_level_eV": -3.31, "dipole_D": -0.1, "next_configuration_eV": 0.42, "starts_tried": 24}, {"distance_Å": 0.8, "screening": 0.0154, "electrons": "38 σ, 44 π, 16 δ", "spin": 0, "S²": 0.0, "highest_filled_level_eV": -4.68, "dipole_D": 3.22, "starts_tried": 8}, {"distance_Å": 0.9, "screening": 0.0111, "electrons": "38 σ, 44 π, 16 δ", "spin": 0, "S²": 0.0, "highest_filled_level_eV": -4.36, "dipole_D": 4.11, "starts_tried": 7}, {"distance_Å": 1.0, "screening": 0.00801, "electrons": "38 σ, 44 π, 16 δ", "spin": 0, "S²": 0.0, "highest_filled_level_eV": -4.63, "dipole_D": 3.33, "starts_tried": 7}, {"distance_Å": 1.1, "screening": 0.00576, "electrons": "38 σ, 44 π, 16 δ", "spin": 0, "S²": 0.0, "highest_filled_level_eV": -5.37, "dipole_D": 1.84, "starts_tried": 10}, {"distance_Å": 1.2, "screening": 0.00415, "electrons": "38 σ, 44 π, 16 δ", "spin": 0, "S²": 0.0, "highest_filled_level_eV": -4.99, "dipole_D": 1.39, "next_configuration_eV": 0.06, "starts_tried": 17}, {"distance_Å": 1.3, "screening": 0.00297, "electrons": "40 σ, 42 π, 16 δ", "spin": 2, "S²": 2.01, "highest_filled_level_eV": -5.28, "dipole_D": 0.22, "next_configuration_eV": 0.82, "starts_tried": 15}, {"distance_Å": 1.4, "screening": 0.0021, "electrons": "40 σ, 42 π, 16 δ", "spin": 2, "S²": 2.01, "highest_filled_level_eV": -4.27, "dipole_D": 0.17, "next_configuration_eV": 0.2, "starts_tried": 19}, {"distance_Å": 1.5, "screening": 0.00147, "electrons": "40 σ, 43 π, 15 δ", "spin": 2, "S²": 2.01, "highest_filled_level_eV": -4.11, "dipole_D": -0.19, "next_configuration_eV": 0.47, "starts_tried": 22}, {"distance_Å": 1.6, "screening": 0.00102, "electrons": "40 σ, 43 π, 15 δ", "spin": 2, "S²": 2.01, "highest_filled_level_eV": -3.9, "dipole_D": 0.01, "next_configuration_eV": 0.11, "starts_tried": 20}, {"distance_Å": 1.8, "screening": 0.000454, "electrons": "40 σ, 44 π, 14 δ", "spin": 0, "S²": 1.0, "highest_filled_level_eV": -3.97, "dipole_D": 0.39, "spin_in_other_methods": {"LDA": 2, "PBE0": 2, "ωB97M-V": 2, "Hartree–Fock": 2, "MP2": 2, "CCSD(T)": 2}, "next_configuration_eV": 0.3, "starts_tried": 20}, {"distance_Å": 2.0, "screening": 0.000178, "electrons": "40 σ, 44 π, 14 δ", "spin": 0, "S²": 1.0, "highest_filled_level_eV": -3.65, "dipole_D": 1.58, "spin_in_other_methods": {"LDA": 2, "PBE0": 2, "ωB97M-V": 2, "Hartree–Fock": 4, "CCSD(T)": 2}, "next_configuration_eV": 0.45, "starts_tried": 24}, {"distance_Å": 2.2, "screening": 6.82e-05, "electrons": "40 σ, 44 π, 14 δ", "spin": 2, "S²": 2.26, "highest_filled_level_eV": -3.01, "dipole_D": 3.78, "spin_in_other_methods": {"Hartree–Fock": 4}, "next_configuration_eV": 0.01, "starts_tried": 25}, {"distance_Å": 2.4, "screening": -1.51e-07, "electrons": "40 σ, 44 π, 14 δ", "spin": 4, "S²": 6.03, "highest_filled_level_eV": -2.75, "dipole_D": 5.6, "spin_in_other_methods": {"LDA": 2, "ωB97M-V": 2}, "next_configuration_eV": 0.12, "starts_tried": 23}, {"distance_Å": 2.6, "screening": -2.39e-05, "electrons": "40 σ, 44 π, 14 δ", "spin": 4, "S²": 6.05, "highest_filled_level_eV": -2.3, "dipole_D": 5.99, "next_configuration_eV": 0.04, "starts_tried": 21}]}, "convergence_with_the_basis": [{"distance_Å": 0.5, "r²SCAN_eV": {"double_zeta": 3316.4, "triple_zeta": 3279.7, "quadruple_zeta": 3262.6}, "triple_over_quadruple_in_%": 0.5}, {"distance_Å": 1.0, "r²SCAN_eV": {"double_zeta": 278.1, "triple_zeta": 272.9, "quadruple_zeta": 271.2}, "triple_over_quadruple_in_%": 0.6}, {"distance_Å": 1.5, "r²SCAN_eV": {"double_zeta": 34.25, "triple_zeta": 33.47, "quadruple_zeta": 33.26}, "triple_over_quadruple_in_%": 0.6}, {"distance_Å": 2.0, "r²SCAN_eV": {"double_zeta": 3.244, "triple_zeta": 3.034, "quadruple_zeta": 2.962}, "triple_over_quadruple_in_%": 2.4}], "against_VASP": {"about": "How close VASP's PAW files can come. These are other runs than those above: r²SCAN without spin and with Fermi smearing of 0.3 eV, for the pair and its atoms, so that both codes treat spin and occupations alike. The values are free energies. VASP had its PBE-made files, a cubic box of 11 Å and the stated cutoff. Its error is against PySCF with all electrons, and includes those of its frozen cores, its overlapping spheres, its cutoff and its box, and that of PySCF's basis. The box's reached 3.5% in tests with Cs, at 3 eV. VASP's error is given as a percentage only where the all-electron repulsion is over 3 eV. A null is a run that didn't converge or finish, as VASP's may not where its spheres overlap far.", "values": [{"distance_Å": 1.1, "all_electrons_eV": 175.8, "VASP_eV": {"Tc and Cs_sv at 400 eV": 133.1, "Tc_pv and Cs_sv at 400 eV": 186.3, "Tc_sv_GW and Cs_sv_GW at 900 eV": 198.3}, "error_in_%": {"Tc and Cs_sv at 400 eV": -24.3, "Tc_pv and Cs_sv at 400 eV": 6.0, "Tc_sv_GW and Cs_sv_GW at 900 eV": 12.8}}, {"distance_Å": 1.2, "all_electrons_eV": 115.1, "VASP_eV": {"Tc and Cs_sv at 400 eV": 97.82, "Tc_pv and Cs_sv at 400 eV": 128.4, "Tc_sv_GW and Cs_sv_GW at 900 eV": 138.2}, "error_in_%": {"Tc and Cs_sv at 400 eV": -15.0, "Tc_pv and Cs_sv at 400 eV": 11.5, "Tc_sv_GW and Cs_sv_GW at 900 eV": 20.1}}, {"distance_Å": 1.3, "all_electrons_eV": 75.25, "VASP_eV": {"Tc and Cs_sv at 400 eV": 70.74, "Tc_pv and Cs_sv at 400 eV": 87.21, "Tc_sv_GW and Cs_sv_GW at 900 eV": 94.53}, "error_in_%": {"Tc and Cs_sv at 400 eV": -6.0, "Tc_pv and Cs_sv at 400 eV": 15.9, "Tc_sv_GW and Cs_sv_GW at 900 eV": 25.6}}, {"distance_Å": 1.4, "all_electrons_eV": 48.47, "VASP_eV": {"Tc and Cs_sv at 400 eV": 49.9, "Tc_pv and Cs_sv at 400 eV": 58.04, "Tc_sv_GW and Cs_sv_GW at 900 eV": 62.21}, "error_in_%": {"Tc and Cs_sv at 400 eV": 2.9, "Tc_pv and Cs_sv at 400 eV": 19.7, "Tc_sv_GW and Cs_sv_GW at 900 eV": 28.3}}, {"distance_Å": 1.5, "all_electrons_eV": 30.86, "VASP_eV": {"Tc and Cs_sv at 400 eV": 34.05, "Tc_pv and Cs_sv at 400 eV": 37.56, "Tc_sv_GW and Cs_sv_GW at 900 eV": 38.97}, "error_in_%": {"Tc and Cs_sv at 400 eV": 10.3, "Tc_pv and Cs_sv at 400 eV": 21.7, "Tc_sv_GW and Cs_sv_GW at 900 eV": 26.3}}, {"distance_Å": 1.6, "all_electrons_eV": 19.18, "VASP_eV": {"Tc and Cs_sv at 400 eV": 22.3, "Tc_pv and Cs_sv at 400 eV": 23.47, "Tc_sv_GW and Cs_sv_GW at 900 eV": 23.16}, "error_in_%": {"Tc and Cs_sv at 400 eV": 16.3, "Tc_pv and Cs_sv at 400 eV": 22.4, "Tc_sv_GW and Cs_sv_GW at 900 eV": 20.7}}, {"distance_Å": 1.8, "all_electrons_eV": 6.287, "VASP_eV": {"Tc and Cs_sv at 400 eV": 8.145, "Tc_pv and Cs_sv at 400 eV": 7.969, "Tc_sv_GW and Cs_sv_GW at 900 eV": 6.978}, "error_in_%": {"Tc and Cs_sv at 400 eV": 29.6, "Tc_pv and Cs_sv at 400 eV": 26.7, "Tc_sv_GW and Cs_sv_GW at 900 eV": 11.0}}, {"distance_Å": 2.0, "all_electrons_eV": 0.844, "VASP_eV": {"Tc and Cs_sv at 400 eV": 1.841, "Tc_pv and Cs_sv at 400 eV": 1.65, "Tc_sv_GW and Cs_sv_GW at 900 eV": 1.129}}, {"distance_Å": 2.2, "all_electrons_eV": -1.143, "VASP_eV": {"Tc and Cs_sv at 400 eV": -0.598, "Tc_pv and Cs_sv at 400 eV": -0.691, "Tc_sv_GW and Cs_sv_GW at 900 eV": -0.981}}, {"distance_Å": 2.4, "all_electrons_eV": -1.653, "VASP_eV": {"Tc and Cs_sv at 400 eV": -1.347, "Tc_pv and Cs_sv at 400 eV": -1.377, "Tc_sv_GW and Cs_sv_GW at 900 eV": -1.545}}]}, "notes_on_the_results": {"doubts": ["r²SCAN's lowest free Tc atom has a hybrid of s and dz², where Hartree–Fock's and CCSD(T)'s is d⁵s². So their curves end in unlike atoms, and r²SCAN's last few eV are less sure, as are the formulas' errors against them.", "CCSD(T) isn't given at 2.4 Å, where it probably missed its lowest state."]}, "run_times": ["a free atom's levels in PySCF, in r²SCAN and then Hartree–Fock, to choose its frozen core, 2 runs (1 atoms): 6 s each on 16 vCPUs (AMD EPYC).", "all-electron runs of a free atom in PySCF: a search of its configurations in r²SCAN, and then LDA, PBE0, ωB97M-V, Hartree–Fock, MP2 and CCSD(T), 2 runs (1 atoms): 116 to 128 s each on 16 vCPUs (AMD EPYC).", "all-electron runs of the pair at each distance in PySCF: a search of its configurations in r²SCAN, and then LDA, PBE0, ωB97M-V, Hartree–Fock, MP2 and CCSD(T) (2 atoms): 10,249 s on 32 vCPUs (Intel Xeon).", "a search of the pair's configurations, in all-electron Hartree–Fock in PySCF (2 atoms): 4,464 s on 16 vCPUs (AMD EPYC).", "all-electron runs of a free atom in PySCF, from each high-spin filling of its s and d orbitals: r²SCAN, LDA, PBE0, ωB97M-V, Hartree–Fock, MP2 and CCSD(T) (1 atoms): 650 s on 16 vCPUs (Intel Xeon).", "all-electron runs of the pair in PySCF, in each method, from its free atoms' Hartree–Fock orbitals (2 atoms): 4,153 s on 16 vCPUs (AMD EPYC).", "all-electron r²SCAN single points without spin in PySCF, of the pair and its atoms (2 atoms): 307 s on 16 vCPUs (Intel Xeon)."]}